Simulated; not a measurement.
{"formula": "AgMgInSe3", "space_group": "Cm", "property": "refractive index and optical absorption", "method": {"name": "r²SCAN+rVV10 by independent particles, moved to HSE06's gap, without excitons, local fields, phonons or spin–orbit coupling", "program": "dft", "known_error": "In our tests on 54 crystals with direct gaps over 1.2 eV, it missed the refractive index measured below the gap by 3% on average, while Abbe numbers were about a quarter too high, and absorption near the edge was often only half the measured."}, "notes": ["The onsets share the error of HSE06's gap. In our tests on 80 compounds of Cu or Ag, HSE06 missed the measured gap by 0.35 eV on average, and was usually too narrow.", "The remaining notes are on the crystal's structure and ground state.", "r²SCAN+rVV10 puts Cu's and Ag's filled d levels too high, so such a compound's gap is typically 0.6 to 1.1 eV too narrow, and can close."], "structure": {"cell": {"a": 14.103, "b": 4.228, "c": 6.05, "beta": 115.68}, "sites": [["Ag", "2a", 0, 0, 0], ["Mg", "2a", 0.3364, 0, 0.3396], ["In", "2a", 0.6649, 0, 0.6517], ["Se", "2a", 0.1713, 0, 0.919], ["Se", "2a", 0.4968, 0, 0.2545], ["Se", "2a", 0.8309, 0, 0.5721]], "relaxed_in": "r²SCAN+rVV10", "starting_structure": "a calculated one, made by putting other elements into a structure from the Materials Project or the Crystallography Open Database and relaxing it with the learned potential PET-OMat"}, "values": {"refractive_index_at_long_wavelengths": 2.47, "electronic_permittivity": 6.12, "refractive_index_at_589_nm": 2.71, "refractive_index_at_589_nm_by_polarisation": {"along b": 2.62, "at 3° from a": 2.72, "nearly perpendicular to the ab plane": 2.79}, "birefringence_at_long_wavelengths": 0.035, "birefringence_at_589_nm": 0.171, "abbe_number": null, "onset_of_direct_absorption_at_1_per_μm_eV": 1.39, "onset_above_band_gap_eV": 0.18, "onset_of_direct_absorption_at_10_per_μm_eV": 2.85, "direct_absorption_at_589_nm_per_μm": 5.0, "efficiency_of_an_ideal_solar_cell_0.5_μm_thick_by_direct_absorption_percent": 26.6}, "ground_state": {"method": "r²SCAN+rVV10", "program": "dft", "energy_above_hull_meV_per_atom": 26, "magnetic_order": "none"}, "notes_on_the_results": {"notes": ["Every transition is moved up by 0.55 eV, which makes the least direct gap 1.25 eV, as in HSE06. The band gap in HSE06 is 1.21 eV, and without phonons nothing is absorbed between the two.", "The transition across r²SCAN+rVV10's least direct gap, at Γ, is allowed: its Kane energy 2|p|²/m is 1.4 eV, as a mean over polarisations.", "Some polarisation reaches 1 per μm at 1.26 eV, and at 1.78 eV all of them do, a spread of 0.51 eV.", "Up to 8 eV, the mean ε₂, smoothed, has peaks of 7.3 at 5.4 eV and 7.8 at 7.5 eV.", "Light of 589 nm lies above the direct gap, so the index there is the real part of a complex one, which we haven't tested and which can change fast with the wavelength. The mean index doesn't rise from 656 nm to 486, where it is 2.70 and 2.65, so it has no Abbe number.", "Sunlight (AM1.5G) offers 39.6 mA/cm² above the band gap of 1.21 eV, of which a film 500 nm thick on a mirror, with no reflection at its front, absorbs 31.8. With only the radiative loss of a perfect absorber with that gap, a film's efficiency would be 26.6%."]}, "run_times": {"this_property": ["HSE06 single point with band energies (6 atoms, 135 k-points, bands at 1 k-point): 2.0 min on 16 vCPUs (AMD EPYC).", "r²SCAN+rVV10 single point with independent-particle optics, 2 runs (6 atoms, 192 k-points): 26 s (1 k-point for the optics, 10 empty bands) and 6.3 min (30 empty bands) on 4 vCPUs (AMD EPYC).", "Together these used 58 vCPU-minutes."]}}